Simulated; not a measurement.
{"material": "amorphous SiO₂/largely crystalline HfO₂ with an oxide layer of 50% Li and 50% Ta", "family": "dipole layers between amorphous silica and largely crystalline hafnia", "design": {"dopant": "Li", "codopant": "Ta", "share": 50}, "added_cations_1e14_per_cm2": {"Li": 3.63, "Ta": 3.63}, "method": "Learned potentials made this structure. NEP89 quenched the two films, and PET-MAD relaxed them, and then, with every mass set to 25 u, melted the middle of the stack at 5000 K, held it at 3200 K for 4.5 ps, cooled it to 1400 K in 9 ps and then to 100 K, and relaxed it. r²SCAN at 500 eV (PAW, Γ point, dipole correction) then relaxed it for up to 12 steps, towards 0.12 eV/Å. Atoms tagged 0 stayed where the potentials put them, and those tagged 2 moved as one body. The undoped stacks' and crystalline oxides' values were calculated beforehand in the DFT code, with the same PAW files. A threshold shift is the vacuum step of a blank, which is the same stack with a layer of HfO₂, less this stack's.", "check_against_measurements": "This method missed its check: for six elements, differences between mean shifts were 0.32 V off, where 0.25 was allowed and predicting no change gives 0.44. That supports a large change's direction, and not its size. The other quantities are unchecked. No measured shift was compared for Li.", "limits": "There is no silicon channel, gate metal or fixed charge, and the layer was put at the interface by hand. The potentials have no explicit long-range electrostatics. PET-MAD's energies favour large dipoles more than r²SCAN's do, so it probably exaggerates differences between layers. The slab's free faces can set its gap. The melt's height is fixed by an assumed volume for each oxide, which the added thickness mostly repeats.", "note": "This is one small glass. Its step scatters from glass to glass by 0.6 to 1.2 V, depending on the layer, so only the mean of many is a prediction. A state's shares are as the DFT code divides it among the atoms, and another division would give other shares.", "zero_of_the_shifts": "The blank only adds HfO₂ to HfO₂, which should shift nothing, yet its vacuum step lies 0.26 ± 0.05 V from that of the stack with no layer, for an unknown cause. So the zero of these shifts is unsure by about that much, and those from the blank were mostly more negative than the measured ones.", "threshold_shift_of_all_cells_V": {"mean": -0.584, "standard_error": 0.069, "cells": 128, "mean_from_the_stack_with_no_layer": -0.319}, "r2SCAN": {"vacuum_step_hafnia_less_silica_eV": -1.682, "slab_gap_eV": 4.118, "highest_filled_state_shares": {"Si": 0.0, "O": 0.92, "Hf": 0.02, "Ta": 0.02, "Li": 0.03}, "lowest_empty_state_shares": {"Si": 0.0, "O": 0.35, "Hf": 0.19, "Ta": 0.44, "Li": 0.0}, "threshold_shift_V": 0.202, "largest_force_left_eV_per_angstrom": 0.09, "dopants": {"Li": {"effective_coordination_number": 2.98, "oxygen_bond_angstrom": 1.922, "share_of_its_oxygens_on_Si": 0.5, "share_of_its_oxygens_on_Hf": 0.3}, "Ta": {"effective_coordination_number": 4.66, "oxygen_bond_angstrom": 1.915, "share_of_its_oxygens_on_Si": 0.18, "share_of_its_oxygens_on_Hf": 0.59}}, "Si_O_Si_bridges": 44, "oxygens_on_one_Si": 8, "O_O_bonds": 0}, "structure_from_the_learned_potentials": {"cell_angstrom": [10.5, 10.5, 29.0], "elements": "Si O Si O O O O O O Si O O Si O O O Si O O O Si O O O Si O O O O O Si O Si Si Si Si Si Si O O O O O Si Si O O O Si O O Si O Si Si O O Si O Si O O O O Si O O O O O Si O O Hf O O O O O O O O Hf Hf O Hf O O Hf O O O O O O O O O Hf Hf Hf Hf Hf Hf Hf O Hf O O O O O Hf Hf Hf Hf O O O Hf O O O Hf O O O Hf O O O O O Hf Hf O O O O Hf O Hf O O O O Ta Ta Li O O Li O Ta Li Li O O Ta O O O O O", "tags": "00101001100001000111111100000101000011100011011011010110011001000110111021122122111211212121211222121211122111121121221122221122221212211212122111111111111111111111", "positions_angstrom": [[4.132, 8.754, 6.085], [2.688, 8.373, 5.383], [5.997, 9.806, 15.509], [7.721, 10.191, 6.446], [0.382, 10.262, 12.831], [3.812, 10.216, 6.693], [1.936, 1.716, 6.203], [4.372, 3.648, 10.761], [6.618, 9.639, 14.024], [5.612, 3.394, 6.797], [0.353, 2.418, 8.293], [10.269, 0.332, 6.799], [8.254, 7.881, 8.62], [9.341, 3.108, 10.421], [8.756, 3.938, 8.055], [3.432, 5.638, 8.503], [9.342, 2.672, 8.887], [3.948, 0.84, 11.199], [0.814, 9.108, 15.584], [6.24, 1.768, 10.306], [6.396, 8.907, 12.609], [6.935, 4.233, 10.564], [0.916, 5.674, 12.848], [1.412, 6.38, 10.223], [0.407, 1.832, 6.755], [3.043, 1.366, 8.473], [9.001, 9.326, 8.603], [4.945, 4.82, 6.374], [0.233, 7.231, 5.704], [3.613, 7.71, 10.05], [9.237, 6.753, 6.143], [1.898, 10.131, 10.212], [8.638, 3.799, 6.428], [2.546, 6.866, 9.128], [3.883, 5.871, 6.948], [1.753, 7.31, 6.23], [1.048, 6.846, 11.758], [8.309, 3.954, 11.373], [4.744, 10.14, 9.35], [9.83, 2.774, 5.928], [2.514, 5.866, 6.053], [5.71, 3.415, 8.401], [4.382, 9.854, 15.303], [3.75, 7.48, 11.657], [7.04, 8.724, 6.227], [4.032, 5.93, 11.924], [7.027, 3.056, 15.121], [8.46, 1.379, 8.409], [5.761, 3.284, 9.997], [1.551, 1.353, 16.113], [4.424, 7.41, 6.973], [8.604, 7.037, 11.543], [5.634, 8.903, 5.423], [4.128, 4.355, 12.209], [1.405, 4.398, 13.746], [9.16, 6.843, 7.766], [8.917, 5.226, 5.715], [3.225, 0.302, 9.715], [7.998, 7.346, 10.085], [3.354, 1.25, 6.904], [6.888, 8.104, 7.749], [10.124, 7.67, 11.663], [7.098, 3.296, 6.132], [4.581, 2.198, 6.393], [8.854, 0.055, 7.559], [2.256, 7.84, 12.255], [6.516, 10.004, 11.427], [1.863, 7.658, 7.85], [7.548, 7.754, 12.54], [4.886, 8.322, 12.426], [5.449, 0.408, 10.615], [8.114, 7.74, 5.48], [9.142, 1.543, 23.563], [8.896, 2.886, 14.492], [10.348, 6.752, 17.027], [6.333, 1.541, 23.613], [9.143, 5.046, 23.56], [10.418, 8.26, 19.247], [1.403, 3.292, 21.801], [3.898, 8.542, 23.564], [4.992, 8.236, 19.054], [8.095, 1.52, 19.911], [1.547, 1.651, 18.174], [10.437, 10.29, 23.189], [0.157, 3.089, 17.627], [6.997, 1.448, 18.063], [3.893, 1.548, 23.559], [7.999, 4.909, 20.002], [7.77, 1.543, 22.09], [2.961, 1.515, 19.901], [3.934, 6.791, 21.604], [2.656, 8.629, 19.956], [9.149, 8.544, 23.563], [2.795, 3.9, 13.043], [2.778, 3.249, 17.896], [3.89, 5.046, 23.564], [6.332, 5.041, 23.614], [3.928, 3.299, 21.604], [0.99, 8.347, 17.452], [5.187, 6.792, 23.19], [6.812, 8.716, 18.376], [2.522, 5.043, 22.088], [9.428, 3.236, 19.447], [6.722, 4.783, 18.298], [3.535, 6.821, 19.38], [6.653, 3.293, 21.8], [10.44, 6.792, 23.185], [0.138, 1.611, 19.722], [8.274, 10.226, 17.991], [9.323, 4.531, 15.73], [8.039, 8.598, 20.019], [9.179, 3.291, 21.606], [3.874, 3.518, 19.433], [9.597, 10.258, 19.503], [7.77, 5.043, 22.089], [3.949, 10.156, 19.442], [9.182, 10.291, 21.606], [1.083, 5.043, 23.611], [4.438, 5.661, 15.035], [9.179, 6.708, 19.474], [1.083, 1.541, 23.617], [6.339, 8.544, 23.615], [6.656, 10.291, 21.797], [5.182, 3.293, 23.187], [2.626, 5.085, 20.008], [0.328, 3.236, 13.801], [6.658, 6.794, 21.803], [5.19, 10.291, 23.188], [1.406, 10.293, 21.801], [3.933, 10.289, 21.606], [6.344, 0.657, 16.317], [9.183, 6.794, 21.603], [2.595, 7.142, 17.603], [2.525, 8.544, 22.09], [2.519, 1.543, 22.09], [5.848, 0.067, 19.032], [4.954, 5.353, 19.068], [1.409, 6.794, 21.795], [10.296, 5.106, 18.907], [10.433, 3.291, 23.19], [6.368, 5.096, 16.431], [7.774, 8.543, 22.091], [1.089, 8.541, 23.612], [7.569, 6.769, 18.259], [1.547, 4.939, 15.361], [8.198, 3.088, 12.69], [0.593, 0.188, 14.566], [0.208, 4.87, 16.805], [2.949, 6.195, 15.858], [2.51, 0.63, 14.044], [6.374, 8.494, 16.387], [2.343, 0.101, 12.193], [3.305, 0.314, 17.61], [5.397, 4.048, 15.047], [5.76, 6.772, 15.826], [0.314, 9.665, 11.044], [5.404, 3.986, 13.134], [0.669, 10.265, 18.138], [3.396, 0.945, 15.687], [8.807, 5.462, 11.761], [4.238, 2.6, 15.526], [5.632, 2.911, 18.601], [8.074, 3.216, 17.94], [9.464, 1.057, 14.983]]}, "structure_after_r2SCAN": {"cell_angstrom": [10.5, 10.5, 29.0], "elements": "Si O Si O O O O O O Si O O Si O O O Si O O O Si O O O Si O O O O O Si O Si Si Si Si Si Si O O O O O Si Si O O O Si O O Si O Si Si O O Si O Si O O O O Si O O O O O Si O O Hf O O O O O O O O Hf Hf O Hf O O Hf O O O O O O O O O Hf Hf Hf Hf Hf Hf Hf O Hf O O O O O Hf Hf Hf Hf O O O Hf O O O Hf O O O Hf O O O O O Hf Hf O O O O Hf O Hf O O O O Ta Ta Li O O Li O Ta Li Li O O Ta O O O O O", "tags": "00101001100001000111111100000101000011100011011011010110011001000110111021122122111211212121211222121211122111121121221122221122221212211212122111111111111111111111", "positions_angstrom": [[4.132, 8.754, 6.085], [2.688, 8.373, 5.383], [5.902, 9.667, 15.433], [7.721, 10.191, 6.446], [0.336, 10.183, 12.739], [3.812, 10.216, 6.693], [1.936, 1.716, 6.203], [4.33, 3.544, 10.716], [6.573, 9.61, 13.962], [5.612, 3.394, 6.797], [0.353, 2.418, 8.293], [10.269, 0.332, 6.799], [8.254, 7.881, 8.62], [9.334, 3.097, 10.422], [8.756, 3.938, 8.055], [3.432, 5.638, 8.503], [9.342, 2.672, 8.887], [3.94, 0.745, 11.167], [0.771, 8.992, 15.484], [6.218, 1.69, 10.262], [6.383, 8.834, 12.567], [6.896, 4.16, 10.573], [0.882, 5.546, 12.788], [1.407, 6.346, 10.198], [0.407, 1.832, 6.755], [3.043, 1.366, 8.473], [9.001, 9.326, 8.603], [4.945, 4.82, 6.374], [0.233, 7.231, 5.704], [3.613, 7.675, 10.073], [9.237, 6.753, 6.143], [1.886, 10.064, 10.15], [8.638, 3.799, 6.428], [2.546, 6.866, 9.128], [3.883, 5.871, 6.948], [1.753, 7.31, 6.23], [1.038, 6.757, 11.745], [8.271, 3.899, 11.373], [4.726, 10.087, 9.287], [9.83, 2.774, 5.928], [2.514, 5.866, 6.053], [5.71, 3.415, 8.401], [4.287, 9.662, 15.21], [3.745, 7.376, 11.667], [7.04, 8.724, 6.227], [4.036, 5.823, 11.898], [6.989, 2.87, 15.108], [8.46, 1.379, 8.409], [5.737, 3.21, 9.98], [1.519, 1.216, 16.034], [4.424, 7.41, 6.973], [8.597, 6.982, 11.537], [5.634, 8.903, 5.423], [4.095, 4.242, 12.163], [1.372, 4.27, 13.683], [9.16, 6.843, 7.766], [8.917, 5.226, 5.715], [3.215, 0.25, 9.673], [8.005, 7.329, 10.082], [3.354, 1.25, 6.904], [6.888, 8.104, 7.749], [10.121, 7.588, 11.659], [7.098, 3.296, 6.132], [4.581, 2.198, 6.393], [8.854, 0.055, 7.559], [2.256, 7.715, 12.28], [6.493, 9.901, 11.361], [1.863, 7.658, 7.85], [7.55, 7.702, 12.54], [4.89, 8.208, 12.431], [5.433, 0.326, 10.564], [8.114, 7.74, 5.48], [9.111, 1.423, 23.468], [8.864, 2.759, 14.454], [10.303, 6.628, 16.94], [6.302, 1.421, 23.518], [9.112, 4.926, 23.466], [10.364, 8.139, 19.145], [1.372, 3.172, 21.707], [3.867, 8.422, 23.469], [4.941, 8.127, 18.946], [8.04, 1.404, 19.814], [1.49, 1.522, 18.097], [10.406, 10.17, 23.095], [0.096, 2.956, 17.548], [6.926, 1.34, 17.979], [3.862, 1.428, 23.464], [7.952, 4.795, 19.905], [7.739, 1.423, 21.995], [2.912, 1.397, 19.811], [3.903, 6.671, 21.509], [2.615, 8.508, 19.868], [9.118, 8.424, 23.469], [2.759, 3.779, 12.977], [2.704, 3.142, 17.817], [3.859, 4.926, 23.47], [6.301, 4.921, 23.52], [3.897, 3.179, 21.509], [0.938, 8.224, 17.348], [5.156, 6.672, 23.095], [6.761, 8.603, 18.271], [2.491, 4.924, 21.993], [9.376, 3.112, 19.35], [6.678, 4.67, 18.195], [3.494, 6.703, 19.28], [6.622, 3.173, 21.706], [10.409, 6.672, 23.091], [0.083, 1.484, 19.641], [8.214, 10.114, 17.886], [9.289, 4.42, 15.663], [7.986, 8.477, 19.919], [9.148, 3.171, 21.512], [3.82, 3.408, 19.334], [9.538, 10.136, 19.398], [7.739, 4.923, 21.995], [3.914, 10.03, 19.362], [9.151, 10.171, 21.511], [1.052, 4.923, 23.516], [4.406, 5.497, 14.944], [9.126, 6.592, 19.375], [1.052, 1.421, 23.522], [6.308, 8.424, 23.521], [6.625, 10.172, 21.703], [5.152, 3.173, 23.093], [2.586, 4.976, 19.919], [0.301, 3.095, 13.747], [6.627, 6.674, 21.708], [5.159, 10.171, 23.093], [1.375, 10.173, 21.707], [3.902, 10.169, 21.512], [6.182, 0.51, 16.278], [9.152, 6.674, 21.509], [2.539, 7.016, 17.51], [2.494, 8.424, 21.995], [2.488, 1.423, 21.996], [5.808, -0.052, 18.975], [4.895, 5.237, 18.939], [1.378, 6.674, 21.701], [10.248, 4.984, 18.823], [10.402, 3.171, 23.095], [6.348, 4.969, 16.333], [7.744, 8.423, 21.996], [1.059, 8.421, 23.518], [7.52, 6.656, 18.161], [1.52, 4.809, 15.291], [8.148, 2.999, 12.669], [0.563, 0.08, 14.481], [0.181, 4.75, 16.733], [2.94, 6.053, 15.799], [2.472, 0.526, 13.964], [6.317, 8.352, 16.286], [2.295, 0.041, 12.11], [3.257, 0.188, 17.537], [5.371, 3.881, 14.969], [5.759, 6.624, 15.676], [0.266, 9.637, 10.933], [5.381, 3.83, 13.065], [0.61, 10.141, 18.048], [3.367, 0.798, 15.616], [8.749, 5.406, 11.775], [4.174, 2.477, 15.456], [5.58, 2.807, 18.51], [8.022, 3.091, 17.846], [9.427, 0.929, 14.932]]}, "run_times": ["melt and quench of 2 cells with the learned potential PET-MAD, 64 runs (164 atoms): 1,994 to 6,087 s each on 4 vCPUs (AMD EPYC, Intel Xeon).", "r²SCAN relaxation, 128 runs (164 atoms): 133 to 857 s each on 16 vCPUs (AMD EPYC, Intel Xeon).", "HSE06 single point, 4 runs (164 atoms): 592 to 781 s each on 16 vCPUs (AMD EPYC, Intel Xeon)."]}